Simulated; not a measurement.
{"formula": "Mg4Au2Ga3", "space_group": "P-1", "property": "orbital make-up of the electronic states", "method": {"name": "r²SCAN, with Löwdin's projections of the states", "program": "our DFT code", "known_error": "In our tests on 61 crystals, our DFT code and VASP agreed within 0.05 eV on a centre and 1 point on a share nine times in ten, but another choice of orbitals often changes a share by 10 to 60% of itself, and typically moves a centre by 0.1 eV, or by 0.3 for an early metal's d and 0.7 for a metal's p."}, "notes": ["Our DFT code projects the states on free atoms' orbitals, made orthogonal by Löwdin's method, and our own script averages over energy, so counts and shares are approximate.", "A shell's centre is the mean energy of the middle 80% of its filled states, over all its element's atoms, and its marks are the means around their 10% and 90% points. Its count includes its share of the bonds, so a formally empty shell has one too.", "Energies are from the Fermi level, and states are counted down to −12 eV, or −17 for Ga 4s and Ga 4p. A shell may have gaps between its marks, so its centre is a mean and needn't be a level. Weight in a distant band can pull a mark far out, and the centre too.", "Densities of states are of both spins, and are converged to about 5%, except beside narrow peaks and in dips. Those at the Fermi level are averaged over about 0.1 eV, so beside a steep edge they take in its tail.", "The rest of the states lies in shells that aren't named, such as most elements' outer s, or in no orbital, as between the atoms. Most metals' empty p shells aren't projected on, so their neighbours' counts and shares take in part of that weight.", "These states are calculated without spin–orbit coupling, which would split Au 5d."], "values": {"filled_shells": {"Au 5d": {"electrons_per_atom": 9.7, "centre_eV": -5.56, "lower_mark_eV": -6.3, "upper_mark_eV": -4.4}, "Ga 4s": {"electrons_per_atom": 1.6, "centre_eV": -6.32, "lower_mark_eV": -9.0, "upper_mark_eV": -1.8}, "Ga 4p": {"electrons_per_atom": 2.9, "centre_eV": -3.08, "lower_mark_eV": -6.8, "upper_mark_eV": -0.6}}, "states_at_the_fermi_level_per_eV_per_atom": 0.28, "mean_states_per_eV_per_atom_in_ranges_from_the_fermi_level": {"−1.5 to 0 eV": 0.32, "−0.3 to 0 eV": 0.27, "0 to 0.3 eV": 0.29, "0 to 1.5 eV": 0.31}, "shares_at_the_fermi_level_percent": {"Ga 4p": 52, "Ga 4s": 9, "Au 5d": 5, "the rest": 33}, "states_at_the_fermi_level_per_eV_per_atom_of_its_element": {"Au 5d": 0.064, "Ga 4s": 0.078, "Ga 4p": 0.43}}, "structure": {"cell": {"a": 4.457, "b": 5.458, "c": 7.469, "alpha": 106.77, "beta": 100.15, "gamma": 93.13}, "sites": [["Mg", "2i", 0.2228, 0.2216, 0.4207], ["Mg", "2i", 0.3947, 0.6501, 0.8534], ["Au", "2i", 0.336, 0.1062, 0.7635], ["Ga", "1a", 0, 0, 0], ["Ga", "2i", 0.1807, 0.6691, 0.3023]], "relaxed_in": "r²SCAN", "starting_structure": "a calculated one from the Alexandria database"}, "ground_state": {"method": "r²SCAN", "program": "our DFT code", "energy_above_hull_meV_per_atom": 82, "magnetic_order": "none"}, "notes_on_the_results": {"notes": ["Within 1.5 eV of the Fermi level the density of states, per eV and atom and averaged over about 0.1 eV, is highest (0.36) at −1.00 eV. Within 1.5 eV of the Fermi level it is lowest (0.27) at −0.10 eV."]}, "run_times": {"this_property": ["Our DFT code, r²SCAN single point with density of states (9 atoms, 280 k-points, 1,950-point k-mesh for the density of states): 51 s on 16 vCPUs (AMD EPYC)."]}}